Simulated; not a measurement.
{"formula": "Al2S3", "space_group": "I4_1/amd", "property": "point defect", "of": {"defect": "interstitial Al"}, "method": {"name": "r²SCAN supercell at one k-point, searched from several starting structures in PBEsol, corrected for its size, and set against HSE06's band edges", "program": "VASP 6.6.1, with our DFT code for the band edges and the permittivity, and pydefect 0.10.1 for the correction"}, "notes": ["Charges from +3 to +1 were calculated, in a supercell of 80 atoms whose images lie 10.0 Å apart. There, at one mean-value k-point, away from Γ, VASP relaxed ten defect structures with PBEsol, and then, with r²SCAN, the best at each charge that the defect held. A relaxation stops, often at its first step in the second functional, once it is predicted to gain under 4 meV more in the first or 8 meV in the second, and that gain is counted. One that runs out of steps may have up to 50 meV left. The size correction (after Kumagai and Oba) uses a static permittivity of 10.2 to 10.7 by axis.", "The remaining notes are on the crystal's structure and ground state.", "The gap in r²SCAN is typically 20 to 30% too narrow, by our tests."], "caution": "Some of these results are doubtful; see the notes after them.", "values": {"host_band_gap_eV": 2.59, "stable_charges": [3, 1], "further_charges_may_be_stable": true, "transition_levels": [{"charges": "+3/+1", "above_valence_band_eV": 2.04, "below_conduction_band_eV": 0.54}], "formation_energy_with_fermi_level_at_valence_band_top_eV": {"+3": -4.95, "+2": -2.38, "+1": -0.87}, "formation_energy_with_fermi_level_in_mid_gap_eV": -1.07, "growth_for_these_energies": {"favours_the_defect": "most", "chemical_potentials_from_elements_at_0_K_eV": {"Al": 0.0}, "in_equilibrium_with": ["elemental Al"]}, "opposite_growth": {"chemical_potentials_from_elements_at_0_K_eV": {"Al": -3.11}, "in_equilibrium_with": ["elemental S"], "adds_to_formation_energy_eV": 3.11}}, "structure": {"origin_choice": 2, "cell": {"a": 7.049, "c": 29.966}, "sites": [["Al", "8c", 0, 0, 0], ["Al", "8e", 0, 0.25, 0.2047], ["Al", "16h", 0, 0.0204, 0.6683], ["S", "16h", 0, 0.0072, 0.7496], ["S", "16h", 0, 0.013, 0.078], ["S", "16h", 0, 0.0192, 0.4131]], "relaxed_in": "r²SCAN", "starting_structure": "a calculated one from the Materials Project"}, "ground_state": {"method": "r²SCAN", "program": "our DFT code", "energy_above_hull_meV_per_atom": 0, "magnetic_order": "none"}, "notes_on_the_results": {"notes": ["Aligned by the mean electrostatic potential, HSE06's valence-band top lies 0.46 eV below r²SCAN's, and its conduction-band bottom 0.05 eV above r²SCAN's, whose gap is 2.07 eV with the supercell's settings. Unless it is said below, a deep level stays put while those edges move, so its depth changes by that edge's shift.", "The level (+3/+1) takes more than one electron at once (negative U), and there the charge +2 lies 0.53 eV higher.", "At a charge of +3, it has 4 S at 2.27 Å. At a charge of +1, it has 3 S at 2.28 Å and 1 Al at 2.59 Å.", "No run was made at a negative charge, since the search stops where PBEsol shows no level of the defect's own for more electrons, so such a state isn't ruled out.", "No charge more negative than +1 was calculated. The defect may rearrange again to take more carriers, so which of those are stable isn't known.", "These numbers aren't settled, and are only for information. With the Fermi level at the valence-band top, the formation energy came out at 1.67 eV at a charge of 0. Counted from the valence-band top, the runs put the level (+1/0) at 2.54 eV.", "With the Fermi level less than 1.65 eV above the valence-band top its energy is below zero, so it would form until it had pushed the Fermi level back.", "The size correction reaches 1.6 eV, so the energy at a charge of +3 is less sure. Only its likeliest places were calculated, so a lower one may have been missed. Only the nearest neighbours are listed, so longer bonds may be left out. HSE06 often makes so wide a gap too narrow, by a few tenths of an eV or, in the widest, by over 2 eV, so levels may lie further from one edge or both than is given, and one just inside the true gap may be missed. The edges' error also passes into the formation energies of charged states, and of those with a shallow or localised carrier."], "on_the_method": {"known_error": "This sort of defect wasn't checked systematically, but donors' levels deeper than 0.1 eV were 0.4 eV from measured ones on average, and anion vacancies' 0.6 eV; formation energies were 0.5 eV off for Schottky and Frenkel pairs, nearly all in halides, and a like calculation of neutral oxygen vacancies was 0.8 eV off."}}, "run_times": {"this_property": ["Our DFT code, r²SCAN single point (40 atoms, 25 k-points): 17 s on 4 vCPUs (AMD EPYC).", "Our DFT code, HSE06 single point with band energies (40 atoms, 25 k-points, bands at 1 k-point): 2.5 min on 32 vCPUs (AMD EPYC).", "Our DFT code, r²SCAN single point with band energies (40 atoms, 25 k-points, bands at 4 k-points): 9 s on 16 vCPUs (AMD EPYC).", "Our DFT code, r²SCAN DFPT Γ-point phonons, permittivity and Born charges with their ground state (40 atoms, 25 k-points, further k-points of its own for the field's response): 2.0 min on 16 vCPUs (AMD EPYC).", "pydefect, finite-size charge corrections, 13 runs: 2 to 3 s each on 4 vCPUs, summing to 27 s.", "Its runs, timed or not, include those on the perfect crystal, and any on an element, but not those behind its hull of competing phases."]}}